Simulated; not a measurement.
{"formula": "WMo3Se8", "space_group": "P-6m2", "property": "electronic permittivity and Born charges", "method": {"name": "HSE06 perturbation theory, with the ions held, on the structure from r²SCAN+rVV10", "program": "dft", "known_error": "In our tests of HSE06 on 19 crystals without moments, the electronic permittivity was typically 2% from the measured one, and at worst 35% too low."}, "notes": ["Those differ slightly, which adds to the error of any difference between the runs, and can by itself fail a check.", "The indices and the reflectance, at normal incidence, hold well below the gap and above the vibrations, and the polarisability is by Clausius and Mossotti's relation. A single permittivity is a mean over directions, and the single index and the reflectance follow from the mean electronic permittivity. The principal indices are listed lowest first, and the birefringence is their spread.", "Tensors have x along a and y in the plane of a and b, and a Born tensor is that of the atom at its site's listed position, with a row for each direction of the field. An element's sites are numbered in the structure's order.", "The structure's stability wasn't tested in HSE06.", "The values leave out spin–orbit coupling."], "caution": "Some of these results are doubtful; see the notes after them.", "values": {"electronic_permittivity": 12.2, "refractive_index": 3.5, "principal_refractive_indices": [2.52, 3.896, 3.896], "birefringence": 1.375, "reflectance_below_the_gap": 0.308, "electronic_polarisability_Å3_per_formula_unit": 46.7, "electronic_permittivity_tensor": [[15.2, 0, 0], [0, 15.2, 0], [0, 0, 6.35]], "born_charges_e": [{"site": "W", "mean": -1.03, "tensor": [[-1.22, 0, 0], [0, -1.22, 0], [0, 0, -0.64]]}, {"site": "Mo1", "mean": -1.45, "tensor": [[-1.8, 0, 0], [0, -1.8, 0], [0, 0, -0.76]]}, {"site": "Mo2", "mean": -1.45, "tensor": [[-1.79, 0, 0], [0, -1.79, 0], [0, 0, -0.76]]}, {"site": "Se1", "mean": 0.73, "tensor": [[0.9, 0, 0], [0, 0.9, 0], [0, 0, 0.39]]}, {"site": "Se2", "mean": 0.73, "tensor": [[0.9, 0, 0], [0, 0.9, 0], [0, 0, 0.38]]}, {"site": "Se3", "mean": 0.51, "tensor": [[0.61, 0, 0], [0, 0.61, 0], [0, 0, 0.31]]}, {"site": "Se4", "mean": 0.73, "tensor": [[0.9, 0, 0], [0, 0.9, 0], [0, 0, 0.38]]}]}, "structure": {"cell": {"a": 3.304, "c": 26.215}, "sites": [["W", "1a", 0, 0, 0], ["Mo", "1b", 0, 0, 0.5], ["Mo", "2h", "1/3", "2/3", 0.2502], ["Se", "2g", 0, 0, 0.187], ["Se", "2g", 0, 0, 0.3135], ["Se", "2h", "1/3", "2/3", 0.0635], ["Se", "2h", "1/3", "2/3", 0.4368]], "relaxed_in": "r²SCAN+rVV10", "starting_structure": "an ordered model of a disordered alloy, made by putting other elements into a structure from the Materials Project or the Crystallography Open Database and relaxing it with the learned potential PET-OMat"}, "ground_state": {"method": "r²SCAN+rVV10", "program": "dft", "energy_above_hull_meV_per_atom": 0, "magnetic_order": "none"}, "notes_on_the_results": {"notes": ["The field's k-mesh was a little too coarse. So HSE06's response is corrected by two thirds of the change that r²SCAN shows from that mesh to a converged one, since HSE06's electronic permittivity changed by about that share in our tests. Uncorrected, the mean electronic permittivity is 12.12.", "Where the gap without exact exchange is narrow or closed, as it is here, HSE06's electronic permittivity can be far off.", "The remaining notes are on the crystal's structure and ground state.", "At its size, the gap in r²SCAN+rVV10 is typically 20 to 40% too narrow, by our tests, and can be under half the real one."]}, "run_times": {"this_property": ["HSE06 single point (12 atoms, 49 k-points): 24 s on 16 vCPUs (AMD EPYC).", "HSE06 DFPT permittivity and Born charges with their ground state (12 atoms, 49 k-points): 6.6 min on 32 vCPUs (AMD EPYC).", "r²SCAN DFPT permittivity and Born charges with their ground state (12 atoms, 49 k-points): 59 s on 16 vCPUs (AMD EPYC).", "r²SCAN DFPT permittivity and Born charges with their ground state (12 atoms, 200 k-points, 200-point k-mesh for the density and further k-points of its own for the field's response): 38 s on 16 vCPUs (AMD EPYC).", "Together these used 4.1 vCPU-hours."]}}